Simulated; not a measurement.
{"formula": "C9H5N3", "space_group": "P2_1/c", "property": "point defect", "of": {"defect": "P on N's site", "site": ["N", "4e", 0.3819, 0.0381, 0.6582]}, "method": {"name": "r²SCAN+rVV10 supercell at one k-point, searched from several starting structures in PBEsol, relaxed in VASP, given its energies by single points in our DFT code, corrected for its size, and set against HSE06's band edges", "program": "VASP 6.6.1 for the supercells' structures, with our DFT code for their energies, our DFT code for the band edges and the permittivity, and pydefect 0.10.1 for the correction", "known_error": "This sort of defect wasn't checked systematically, but donors' levels deeper than 0.1 eV were 0.4 eV from measured ones on average, and anion vacancies' 0.6 eV; formation energies were 0.5 eV off for Schottky and Frenkel pairs, nearly all in halides, and a like calculation of neutral oxygen vacancies was 0.8 eV off. All those tests but the oxygen vacancies' had VASP's energies for the supercells, and not our DFT code's. The cells weren't relaxed again in our DFT code, which would usually change the energies only slightly."}, "notes": ["Charges from +2 to −2 were calculated, in a supercell of 204 atoms whose images lie 10.8 Å apart. There, at one mean-value k-point, away from Γ, VASP relaxed 17 defect structures with PBEsol, and then, with r²SCAN+rVV10, the best at each charge that the defect held. A relaxation stops, often at its first step in the second functional, once it is predicted to gain under 4 meV more in the first or 8 meV in the second, and that gain is counted. One that runs out of steps may have up to 50 meV left. The size correction (after Kumagai and Oba) uses a static permittivity of 2.7 to 4.3 by axis. Of three sites it is on the one that is lowest at a charge of 0, by 0.06 and 0.65 eV in PBEsol. Its other charges were started only there, and on another site its levels may differ.", "An electron that might trap itself beside it wasn't sought. Only the nearest neighbours are listed, so longer bonds may be left out. HSE06 often makes so wide a gap too narrow, by a few tenths of an eV or, in the widest, by over 2 eV, so levels may lie further from one edge or both than is given, and one just inside the true gap may be missed. The edges' error also passes into the formation energies of charged states, and of those with a shallow or localised carrier.", "The remaining notes are on the crystal's structure and ground state.", "In a crystal of molecules, the gap in r²SCAN+rVV10 was typically 35 to 45% narrower than by G₀W₀ in our tests."], "caution": "Some of these results are doubtful; see the notes after them.", "structure": {"cell": {"a": 3.74, "b": 18.731, "c": 10.029, "beta": 92.03}, "sites": [["C", "4e", 0.0531, 0.1709, 0.4206], ["C", "4e", 0.1231, 0.1057, 0.4776], ["C", "4e", 0.1654, 0.2346, 0.4849], ["C", "4e", 0.3147, 0.1023, 0.6015], ["C", "4e", 0.3136, 0.6026, 0.6631], ["C", "4e", 0.3532, 0.233, 0.6048], ["C", "4e", 0.3509, 0.028, 0.1642], ["C", "4e", 0.4341, 0.167, 0.6653], ["C", "4e", 0.4354, 0.5389, 0.7265], ["H", "4e", 0.0303, 0.0564, 0.4315], ["H", "4e", 0.0947, 0.6743, 0.1741], ["H", "4e", 0.0989, 0.215, 0.9379], ["H", "4e", 0.1634, 0.6002, 0.5685], ["H", "4e", 0.4412, 0.2183, 0.1543], ["N", "4e", 0.2703, 0.0805, 0.1102], ["N", "4e", 0.3769, 0.6653, 0.7168], ["N", "4e", 0.3819, 0.0381, 0.6582]], "relaxed_in": "r²SCAN+rVV10", "starting_structure": "a measured one from the Crystallography Open Database"}, "values": {"host_band_gap_eV": 3.13, "stable_charges": [0], "transition_levels": [], "formation_energy_with_fermi_level_at_valence_band_top_eV": {"0": 2.0}, "formation_energy_with_fermi_level_in_mid_gap_eV": 2.0, "growth_for_these_energies": {"chemical_potentials_from_elements_at_0_K_eV": {"P": -1.48, "N": -0.14}, "in_equilibrium_with": ["the phases into which the crystal would decompose, in its place", "elemental C", "solid C₃H₆N₆", "solid P₃N₉H₁₂ from the Materials Project"]}}, "ground_state": {"method": "r²SCAN+rVV10", "program": "our DFT code", "energy_above_hull_meV_per_atom": 285, "magnetic_order": "none"}, "notes_on_the_results": {"notes": ["Aligned by the mean electrostatic potential, HSE06's valence-band top lies 0.29 eV below r²SCAN+rVV10's, and its conduction-band bottom 0.39 eV above r²SCAN+rVV10's, whose gap is 2.45 eV with the supercell's settings. Unless it is said below, a deep level stays put while those edges move, so its depth changes by that edge's shift.", "The formation energies and levels are from single points in our DFT code with r²SCAN+rVV10, at the same k-point, on the structures that VASP relaxed: the perfect cell's and the defect's at a charge of 0. The elements' energies are our DFT code's too, as the chemical potentials are. The structures, the spins and the orbitals that decide which states count are VASP's. So are r²SCAN's own gap and band edges above. Any other structure's energy is VASP's, plus the two codes' difference at the nearest of those charges.", "The defect is neutral at every Fermi level, with no level in the gap.", "At a charge of 0, it has 2 C at 1.73 Å, where N had 2 C at 1.32 to 1.35 Å, and lies 0.3 Å off the site.", "By these energies the crystal can't form from H₂ and N₂ at 1000 K and 1 bar (−0.71 eV for H and −1.03 eV for N), so, of the growths that its competing phases allow, the one that needs the least of those gases is taken, whether or not it is the best. These energies put the crystal 285 meV per atom above its competing phases of other formulas, so it is taken as level with them, which narrows the chemical potentials' range or fixes them.", "No growth is in equilibrium with so unstable a crystal. Its own atoms' chemical potentials are on average 0.28 eV higher than those that are used, and one element's may be many times that, which would shift the formation energies, but not the levels. The supercell's shape and volume were held, and the strain around this P reaches its images, so the formation energies may be too high or too low."]}, "run_times": {"this_property": ["Our DFT code, r²SCAN single point, 2 runs (68 atoms): 14 s (16 k-points) and 38 s (54 k-points) on 16 vCPUs (Intel Xeon).", "Our DFT code, r²SCAN single point with band energies, 3 runs (68 atoms): from 13 s (28 k-points, bands at 4 k-points) to 19 s (16 k-points, bands at 12 k-points) on 16 vCPUs, summing to 49 s.", "Our DFT code, HSE06 single point with band energies (68 atoms, 12 k-points, bands at 2 k-points): 5.1 min on 32 vCPUs (Intel Xeon).", "Our DFT code, r²SCAN DFPT Γ-point phonons, permittivity and Born charges with their ground state (68 atoms, 20 k-points, further k-points of its own for the field's response): 2.5 min on 16 vCPUs (AMD EPYC).", "pydefect, finite-size charge corrections, 13 runs: 3 to 5 s each on 4 vCPUs, summing to 44 s.", "Our DFT code, r²SCAN+rVV10 single point, 2 runs (204 atoms, 1 k-point): 64 to 71 s each on 4 vCPUs (Intel Xeon).", "Our DFT code, r²SCAN+rVV10 single point with band energies (68 atoms, 28 k-points, bands at 4 k-points): 81 s on 4 vCPUs (Intel Xeon).", "Its runs, timed or not, include those on the perfect crystal, and any on an element, but not those behind its hull of competing phases."]}}